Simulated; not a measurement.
{"formula": "C11H8Br3O7Re", "space_group": "P-1", "property": "relaxed structure and formation energy", "method": {"name": "r²SCAN+rVV10", "program": "dft", "known_error": "On molecular and organic crystals with hydrogen in our tests, none with a Hubbard U, it put 14 formation energies 0.1 eV per atom below their measured enthalpies, and made volumes 5% too small, on average. Its competing phases and elements may have used any of our builds. Put on one zero, their energies agreed within 0.13 meV per atom in nine of ten, but about one magnetic run in fifty ended in another state."}, "notes": ["The values with spin–orbit coupling rest on a further run, with no atom moved. All the others leave it out.", "The hull is built from a list of measured and predicted phases of these elements, in the same method. Most of those were relaxed by a learned potential and then loosely by DFT, which in a few left the potential's cell as it was.", "In our tests the cohesive energies of 22 transition metals missed by 0.4 eV per atom on average, and a compound carries its elements' errors in proportion.", "The formation energy leaves out zero-point energy, which matters with so much hydrogen.", "The cohesive energy is relative to free atoms, and not to free molecules.", "An organic compound can lie far above the hull and still keep, since its bonds change only over high barriers.", "The groups are judged by their atoms' distances, and leave out bonds to metals.", "A label such as H1 counts that element's sites, in the structure's order.", "Our list of phases has no other structure of this formula, so none was compared.", "In a crystal of molecules, the gap in r²SCAN+rVV10 was typically 35 to 45% narrower than by G₀W₀ in our tests."], "structure": {"cell": {"a": 8.902, "b": 9.358, "c": 9.86, "alpha": 108.96, "beta": 95.07, "gamma": 101.62}, "sites": [["Re", "2i", 0.0426, 0.0096, 0.2564], ["H", "2i", 0.0951, 0.874, 0.9303], ["H", "2i", 0.2106, 0.9025, 0.8213], ["H", "2i", 0.2421, 0.6148, 0.6599], ["H", "2i", 0.2441, 0.6812, 0.1965], ["H", "2i", 0.2523, 0.6623, 0.5007], ["H", "2i", 0.3251, 0.9093, 0.6354], ["H", "2i", 0.4261, 0.6674, 0.6102], ["H", "2i", 0.4785, 0.6067, 0.8387], ["C", "2i", 0.0456, 0.1873, 0.4196], ["C", "2i", 0.116, 0.3095, 0.9435], ["C", "2i", 0.1507, 0.4469, 0.067], ["C", "2i", 0.1859, 0.9525, 0.3686], ["C", "2i", 0.2025, 0.2805, 0.8217], ["C", "2i", 0.2147, 0.1373, 0.2162], ["C", "2i", 0.2482, 0.5922, 0.0952], ["C", "2i", 0.3103, 0.6898, 0.6114], ["C", "2i", 0.3266, 0.3909, 0.8035], ["C", "2i", 0.3483, 0.6382, 0.0092], ["C", "2i", 0.3881, 0.5475, 0.882], ["O", "2i", 0.002, 0.195, 0.9339], ["O", "2i", 0.0434, 0.2978, 0.5158], ["O", "2i", 0.136, 0.9464, 0.8825], ["O", "2i", 0.1593, 0.1432, 0.7262], ["O", "2i", 0.2766, 0.9167, 0.4354], ["O", "2i", 0.3204, 0.217, 0.1947], ["O", "2i", 0.3211, 0.8485, 0.6984], ["Br", "2i", 0.0358, 0.439, 0.2188], ["Br", "2i", 0.4194, 0.3129, 0.6374], ["Br", "2i", 0.4489, 0.8534, 0.079]], "relaxed_in": "r²SCAN+rVV10", "before_relaxation": {"source": "a measured one from the Crystallography Open Database", "space_group": "P-1", "cell": {"a": 9.09, "b": 9.379, "c": 10.01, "alpha": 109.57, "beta": 94.28, "gamma": 102.13}, "sites": [["Re", "2i", 0.0423, 0.011, 0.2534], ["H", "2i", 0.094, 0.86, 0.925], ["H", "2i", 0.205, 0.901, 0.819], ["H", "2i", 0.2428, 0.6163, 0.6417], ["H", "2i", 0.2446, 0.6698, 0.1783], ["H", "2i", 0.2552, 0.667, 0.508], ["H", "2i", 0.3562, 0.9087, 0.6551], ["H", "2i", 0.4026, 0.6635, 0.5976], ["H", "2i", 0.4653, 0.593, 0.8457], ["C", "2i", 0.0502, 0.1908, 0.4164], ["C", "2i", 0.1148, 0.3097, 0.9443], ["C", "2i", 0.1509, 0.4486, 0.0657], ["C", "2i", 0.1804, 0.9526, 0.362], ["C", "2i", 0.2012, 0.2787, 0.8228], ["C", "2i", 0.2128, 0.1389, 0.2149], ["C", "2i", 0.2476, 0.5921, 0.0923], ["C", "2i", 0.3038, 0.6845, 0.6026], ["C", "2i", 0.3265, 0.3863, 0.8061], ["C", "2i", 0.3486, 0.6368, 0.0091], ["C", "2i", 0.388, 0.5432, 0.8826], ["O", "2i", 0.0024, 0.1958, 0.9358], ["O", "2i", 0.053, 0.3006, 0.5157], ["O", "2i", 0.1308, 0.9452, 0.8784], ["O", "2i", 0.1572, 0.1413, 0.7276], ["O", "2i", 0.2678, 0.9158, 0.4272], ["O", "2i", 0.3201, 0.2193, 0.196], ["O", "2i", 0.3207, 0.8507, 0.6968], ["Br", "2i", 0.0342, 0.4449, 0.2148], ["Br", "2i", 0.4171, 0.3051, 0.6417], ["Br", "2i", 0.4512, 0.8523, 0.0772]]}}, "values": {"formation_energy_eV_per_atom": -0.452, "energy_above_hull_meV_per_atom": 253, "cohesive_energy_eV_per_atom": 4.98, "band_gap_eV": 2.04, "gap_is_direct": false, "least_direct_gap_eV": 2.06, "density_g_per_cm3": 3.0, "volume_Å3_per_atom": 12.5, "magnetic_order": "none", "formation_energy_with_spin_orbit_eV_per_atom": -0.448, "band_gap_with_spin_orbit_eV": 2.02, "least_direct_gap_with_spin_orbit_eV": 2.04, "covalent_groups_of_non_metals_per_formula_unit": {"H2O": 1, "CH4O": 1, "C7H2Br3O2": 1, "CO": 3}, "dimensions_of_bonding": 0, "is_polar": false, "nearest_neighbours_Å": {"H–O": 0.97, "H–C": 1.08, "C–O": 1.16, "C–C": 1.38, "Re–C": 1.88, "C–Br": 1.9}, "neighbours": {"Re": "3 C (1 at 1.88 and 2 at 1.90 Å) and 3 O (1 at 2.12, 1 at 2.14 and 1 at 2.20 Å) [ReC₃O₃ octahedron, uneven bonds, angles 74 to 101°]", "H1": "1 O at 0.98 Å, facing 1 O at 1.87 Å (O–H···O 158°)", "H2": "1 O at 1.00 Å, facing 1 O at 1.64 Å (O–H···O 168°)", "H3, H4, H5, H7 and H8": "1 C at 1.08 to 1.09 Å", "H6": "1 O at 0.97 Å, facing 1 O at 2.01 Å (O–H···O 149°)", "C1, C4 and C6": "1 O at 1.16 Å and 1 Re at 1.88 to 1.90 Å (O–C–Re 177 to 179°)", "C2 and C5": "1 O at 1.28 to 1.29 Å and 2 C at 1.41 to 1.46 Å", "C3, C9 and C10": "2 C at 1.38 to 1.42 Å (129 to 131° apart) and 1 Br at 1.90 Å", "C7 and C11": "1 H at 1.08 Å and 2 C at 1.38 to 1.39 Å (C–C–C 128°)", "C8": "3 H at 1.09 Å and 1 O at 1.43 Å", "O1 and O4": "1 C at 1.28 to 1.29 Å and 1 Re at 2.12 to 2.14 Å (C–O–Re 117 to 118°)", "O2, O5 and O6": "1 C at 1.16 Å", "O3": "2 H at 0.98 and 1.00 Å (108° apart) and 1 Re at 2.20 Å", "O7": "1 H at 0.97 Å and 1 C at 1.43 Å", "Br1, Br2 and Br3": "1 C at 1.90 Å"}, "lowest_mixture_of_other_formulas": [{"formula": "(H3O)Br·2H2O", "space_group": "Cc", "share_of_atoms": 0.419, "formation_energy_eV_per_atom": -0.978, "structure_is_from": "the Materials Project"}, {"formula": "C", "share_of_atoms": 0.32}, {"formula": "CO2", "space_group": "Pa-3", "share_of_atoms": 0.141, "formation_energy_eV_per_atom": -1.384, "structure_is_from": "the Materials Project"}, {"formula": "ReBr3", "space_group": "R-3m", "share_of_atoms": 0.083, "formation_energy_eV_per_atom": -0.439, "structure_is_by_analogy": true}, {"formula": "ReO2", "space_group": "Pbcn", "share_of_atoms": 0.038, "formation_energy_eV_per_atom": -1.69, "structure_is_from": "the Materials Project"}], "energy_above_that_mixture_meV_per_atom": 253}, "measured": ["Measured at 100 K: a = 9.090 Å, b = 9.379 Å, c = 10.010 Å, α = 109.57°, β = 94.28° and γ = 102.13° (Schutte et al., Acta Crystallographica E, 2008; COD 2220257). The relaxed volume is 3.4% smaller. In the measured cell, the relaxed fractional coordinates put every atom but H within 0.11 Å of its measured place, and every H within 0.34 Å. A measured place of H is often rough, above all where it was found with X-rays, which hardly see H and put it too near the atom that it is bonded to."], "notes_on_the_results": {"notes": ["DFT reaches this structure both by itself and after a learned potential has taken the relaxation's first steps. No distortion of lower symmetry was looked for, except any that an order of spins or orbitals brings, so the crystal may be unstable against one.", "The strongest bonds, judged by their lengths, form separate ReH₄C₁₀O₆Br₃ and CH₄O groups, and the shortest contact between those is H–O at 1.64 Å. Between atoms other than H it is O–O at 2.63 Å.", "The formation energy is relative to hcp Re, H₂ molecules, graphite, O₂ molecules and solid Br₂.", "No moments survive from a start with parallel spins.", "The band gap is indirect, from the zone-boundary point k = (0, 0.5, 0) to Γ. The least direct gap lies at the zone-boundary point k = (0, 0.5, 0). Here k is in the reciprocal axes of the conventional cell."]}, "run_times": {"relaxation_and_ground_state": ["The learned potential PET-MAD, first guess at the structure, which DFT may not use (60 atoms): 2.0 min on 4 vCPUs (AMD EPYC).", "r²SCAN+rVV10 single point, 3 runs (60 atoms): from 14 s (18 k-points, spin-polarised) to 15 s (12 k-points) on 16 vCPUs, summing to 44 s.", "r²SCAN+rVV10 relaxation, 4 runs (60 atoms): from 16 s (18 k-points, 2 steps) to 65 s (18 k-points, 13 steps) on 16 vCPUs (Intel Xeon), summing to 2.6 min.", "r²SCAN+rVV10 single point with band energies, 2 runs (60 atoms, 18 k-points): 16 s (bands at 23 k-points) and 45 s (bands at 77 k-points) on 16 vCPUs.", "r²SCAN+rVV10+SOC single point with band energies (60 atoms, 12 k-points, bands at 11 k-points): 21 s on 16 vCPUs (AMD EPYC).", "Together these used 83 vCPU-minutes."]}}